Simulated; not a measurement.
{"formula": "CsLi2P", "space_group": "Pmmn", "property": "refractive index and optical absorption", "method": {"name": "r²SCAN+rVV10 by independent particles, moved to HSE06's gap, without excitons, local fields, phonons or spin–orbit coupling", "program": "dft", "known_error": "In our tests on 54 crystals with direct gaps over 1.2 eV, it missed the refractive index measured below the gap by 3% on average, while Abbe numbers were about a quarter too high, and absorption near the edge was often only half the measured."}, "notes": ["The onsets share the error of HSE06's gap. In our tests on 150 semiconductors to which it gave 1 to 4 eV, HSE06 missed the measured gap by 0.3 eV on average, and was up to about 1 eV too narrow in ionic ones.", "The remaining notes are on the crystal's structure and ground state.", "The gap in r²SCAN+rVV10 is typically 20 to 30% too narrow, by our tests."], "caution": "Some of these results are doubtful; see the notes after them.", "structure": {"origin_choice": 2, "cell": {"a": 4.348, "b": 6.85, "c": 6.62}, "sites": [["Cs", "2a", 0.25, 0.25, 0.0905], ["Li", "4e", 0.25, 0.065, 0.5759], ["P", "2b", 0.25, 0.75, 0.3783]], "relaxed_in": "r²SCAN+rVV10", "starting_structure": "a calculated one, made by putting other elements into a structure from the Materials Project or the Crystallography Open Database and relaxing it with the learned potential PET-OMat"}, "values": {"refractive_index_at_long_wavelengths": 2.35, "electronic_permittivity": 5.53, "refractive_index_at_589_nm": 2.71, "refractive_index_at_589_nm_by_polarisation": {"along a": 2.51, "along b": 2.8, "along c": 2.82}, "birefringence_at_long_wavelengths": 0.167, "birefringence_at_589_nm": 0.313, "abbe_number": null, "onset_of_direct_absorption_at_1_per_μm_eV": 2.22, "onset_above_band_gap_eV": 0.57, "onset_of_direct_absorption_at_10_per_μm_eV": 2.6, "direct_absorption_at_589_nm_per_μm": 0.17, "efficiency_of_an_ideal_solar_cell_0.5_μm_thick_by_direct_absorption_percent": 14.7}, "ground_state": {"method": "r²SCAN+rVV10", "program": "dft", "energy_above_hull_meV_per_atom": 0, "magnetic_order": "none"}, "notes_on_the_results": {"notes": ["Every transition is moved up by 0.33 eV, which makes the least direct gap 1.65 eV, as in HSE06. That is also its band gap.", "The transition across r²SCAN+rVV10's least direct gap, at Γ, is weak: its Kane energy 2|p|²/m is 0.17 eV, as a mean over polarisations (0.51 along a, 0.00 along b and 0.00 along c). The first transition at that point whose mean Kane energy is 1 eV or more lies 0.54 eV higher.", "Direct absorption that is under 1 per μm, but can still matter in a thick piece, begins at the least direct gap of 1.65 eV.", "Some polarisation reaches 1 per μm at 2.19 eV, and at 2.46 eV all of them do, a spread of 0.27 eV. By axis, it is first reached at 2.46 eV along a, 2.19 eV along b and 2.27 eV along c.", "Up to 9 eV, the mean ε₂, smoothed by 0.1 eV, has a peak of 8.8 at 4.5 eV.", "Light of 589 nm lies above the direct gap, so the index there is the real part of a complex one, which we haven't tested and which can change fast with the wavelength. The mean index rises by 0.3357 from 656 to 486 nm, for an Abbe number of 5.1, which doesn't count, since the crystal absorbs at or near those wavelengths.", "Sunlight (AM1.5G) offers 24.0 mA/cm² above the band gap of 1.65 eV, of which a film 500 nm thick on a mirror, with no reflection at its front, absorbs 12.0. With only the radiative loss of a perfect absorber with that gap, a film's efficiency would be 14.7%."]}, "run_times": {"this_property": ["HSE06 single point with band energies (8 atoms, 72 k-points, bands at 4 k-points): 8 s on 16 vCPUs (AMD EPYC).", "r²SCAN+rVV10 single point with independent-particle optics (8 atoms, 90 k-points, 45-point k-mesh for the optics, 57 bands, k·p interpolation between the k-points): 32 s on 4 vCPUs (Intel Xeon).", "r²SCAN+rVV10 single point with independent-particle optics (8 atoms, 90 k-points, 1 k-point for the optics, 13 empty bands): 13 s on 4 vCPUs (Intel Xeon).", "Together these used 5.1 vCPU-minutes."]}}